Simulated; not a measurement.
{"formula": "HfTa5Nb4", "space_group": "P4/mmm", "property": "Bader charges", "method": {"name": "r²SCAN, with Bader's analysis of the density", "program": "our DFT code", "known_error": "In our tests on over 100 crystals, our DFT code's and VASP's mean charges of an element differed by 0.01 e in the median, and by about 0.3 e at most, in perchlorates, where our DFT code's match a calculation with all the electrons."}, "notes": ["Sites are numbered by element in the order of the structure's list, and are given only where an element's atoms differ by 0.05 e or more.", "A Bader charge is not an oxidation state: in a salt it's usually smaller, and in an alloy it also counts how the atoms share the space.", "Our own script averages the atoms' charges, and gives any maximum of the density on a bond between two like atoms of a non-metal or metalloid to those atoms.", "Electrons between the atoms, as in an electride, count as an atom's unless the density has a maximum there.", "The values leave out spin–orbit coupling."], "structure": {"cell": {"a": 3.316, "c": 16.783}, "sites": [["Hf", "1a", 0, 0, 0], ["Ta", "1d", 0.5, 0.5, 0.5], ["Ta", "2h", 0.5, 0.5, 0.1126], ["Ta", "2h", 0.5, 0.5, 0.303], ["Nb", "2g", 0, 0, 0.2049], ["Nb", "2g", 0, 0, 0.4022]], "relaxed_in": "r²SCAN", "starting_structure": "a calculated one from the Alexandria database"}, "values": {"mean_charges_e": {"Hf": 0.83, "Ta": -0.23, "Nb": 0.08}, "charges_of_unlike_sites_e": {"Ta1": -0.11, "Ta2": -0.46, "Ta3": -0.06, "Nb1": 0.06, "Nb2": 0.11}, "mean_basin_volumes_Å3": {"Hf": 16.9, "Ta": 19.7, "Nb": 17.2}}, "ground_state": {"method": "r²SCAN", "program": "our DFT code", "energy_above_hull_meV_per_atom": 42, "magnetic_order": "none"}, "run_times": {"this_property": ["Our DFT code, r²SCAN single point with Bader charges (10 atoms, 484 k-points): 48 s on 4 vCPUs (AMD EPYC)."]}}